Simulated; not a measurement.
{"formula": "UFe3B2", "space_group": "P6/mmm", "property": "electric field gradients and quadrupole couplings", "method": {"name": "r²SCAN", "program": "dft", "known_error": "In our tests on 74 crystals, none a known magnet or with a U, 83 quadrupole couplings lay typically 10% from the measured ones, but small ones can be far off, and in four salts with nearly degenerate d orbitals Fe's Mössbauer splittings were mostly 1.6 to 3 times too large."}, "notes": ["The gradients are for atoms at rest. Vzz is the tensor's principal value of largest size. A coupling is the size of eQVzz/h, for the isotope's tabulated quadrupole moment Q (Stone, IAEA, INDC(NDS)-0833, 2021).", "Spin–orbit coupling is left out, which can move the gradients at and beside U. In our tests it moved some heavy elements' by next to nothing, and Bi's in Bi₂Se₃ by over half.", "The gradients are those of the magnetic state, whose order, uneven filling of the orbitals or slight distortion can give a site a gradient or an asymmetry that the structure's symmetry forbids. Where it makes a site's atoms differ, the largest is given. An NQR line leaves out the hyperfine field of that order, which would split it.", "The remaining notes are on the crystal's structure and ground state.", "r²SCAN puts the magnetic metals Cr, Fe and Co too low in energy beside many of their compounds, so one that has been made can seem unstable, most of all where that element is among its competing phases.", "A partly filled 5f shell has several states in r²SCAN, and a calculation can end in one that is up to 0.1 eV per atom above the lowest, with another gap and another ranking of the magnetic orders. In our tests, r²SCAN's volumes for metals with moments on uranium ran from 4% too small to 7% too large.", "DFT can miss strong correlation in the 5f bands of uranium, so the real states at the Fermi level may be quite different.", "r²SCAN can give a metal moments that are too large, or that the real one lacks, and can choose the wrong order."], "caution": "Some of these results are doubtful; see the notes after them.", "structure": {"cell": {"a": 5.016, "c": 2.997}, "sites": [["U", "1a", 0, 0, 0], ["Fe", "3g", 0.5, 0, 0.5], ["B", "2c", "1/3", "2/3", 0]], "relaxed_in": "r²SCAN", "starting_structure": "a measured one from the Crystallography Open Database"}, "values": {"sites": {"U": {"Vzz_1e21_V_per_m2": null}, "Fe": {"Vzz_1e21_V_per_m2": 3.66, "asymmetry": 0.71}, "B": {"Vzz_1e21_V_per_m2": -0.39, "asymmetry": 0.0, "Vzz_axis": "along c", "isotope": "11B", "quadrupole_coupling_size_MHz": 0.378, "highest_NQR_line_MHz": 0.189}}}, "ground_state": {"method": "r²SCAN", "program": "dft", "energy_above_hull_meV_per_atom": 60, "magnetic_order": "ferrimagnetic"}, "notes_on_the_results": {"notes": ["In 10²¹ V/m², Vzz comes out as +99.6 (asymmetry 0.00) at U. That isn't given as a value, since the f shell may be partly filled, and this calculation can't be relied on for which of its orbitals are filled.", "By Löwdin's projections, B's p orbital along the axis of Vzz holds 0.93 electrons, and the two across it 0.88 each on average. These counts move charge from anions to cations, so they compare only between sites with like neighbours, and to about 0.03 electron. In our tests an imbalance of under 0.2 electron followed the gradient poorly.", "At Fe, a coarser mesh of k-points may change the gradient by up to a quarter, or by 0.04 × 10²¹ V/m² where it is small.", "The remaining notes are on the crystal's structure and ground state.", "The ground state's moments on uranium are the spins alone, without the orbital moments that spin–orbit coupling brings. The real moments on uranium, and their order, may be quite different, and in many such metals they vanish."]}, "run_times": {"this_property": ["r²SCAN single point with electric field gradients (6 atoms, 6,912 k-points, spin-polarised): 37 s on 16 vCPUs (AMD EPYC).", "r²SCAN single point with electric field gradients (6 atoms, 3,549 k-points, spin-polarised): 68 s on 4 vCPUs (AMD EPYC).", "r²SCAN single point (6 atoms, 1,700 k-points, spin-polarised): 55 s on 4 vCPUs (AMD EPYC).", "Together these used 18 vCPU-minutes."]}}